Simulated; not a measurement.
{"formula": "BaSm2PtO5", "space_group": "P4/mbm", "property": "point defect", "of": {"defect": "Zr on Sm's site"}, "method": {"name": "r²SCAN supercell at one k-point, searched from several starting structures in PBEsol, corrected for its size, and set against HSE06's band edges", "program": "VASP 6.6.1, with our DFT code for the band edges and the permittivity, and pydefect 0.10.1 for the correction"}, "notes": ["Charges from +1 to −3 were calculated, in a supercell of 72 atoms whose images lie 11.1 Å apart. There, at one mean-value k-point, away from Γ, VASP relaxed 19 defect structures with PBEsol, and then, with r²SCAN, the best at each charge that the defect held. A relaxation stops, often at its first step in the second functional, once it is predicted to gain under 4 meV more in the first or 8 meV in the second, and that gain is counted. One that runs out of steps may have up to 50 meV left. The size correction (after Kumagai and Oba) uses a static permittivity of 23 to 24 by axis.", "Where Zr has a partly filled d or f shell, its levels are less sure, since r²SCAN misplaces such a shell.", "O₂ is taken as no richer than at 1000 K and 1 bar, and all else is at 0 K.", "Only the nearest neighbours are listed, so longer bonds may be left out. In such a compound of Pt, HSE06's gap may be too wide as well as too narrow, and the levels' depths err with it. The edges' error also passes into the formation energies of charged states, and of those with a shallow or localised carrier.", "The remaining notes are on the crystal's structure and ground state.", "Sm is calculated as trivalent, with its 4f electrons held in the core, so their moment and levels are left out. Its PAW file is pslibrary's, regenerated with an added f projector that was set by agreement with VASP.", "Sm's empty 4f level may really lie below the conduction band, and narrow the gap.", "The gap in r²SCAN is usually too narrow, unless a real 4f level lies inside it.", "With spin–orbit coupling a gap in r²SCAN is usually too narrow, so it needn't be nearer the real one than the gap without.", "The ground state's values with spin–orbit coupling are our DFT code's without it, plus the changes that VASP finds in r²SCAN, since our DFT code can't add it with our PAW files that hold 4f electrons in the core."], "caution": "Some of these results are doubtful; see the notes after them.", "values": {"host_band_gap_eV": 3.9, "stable_charges": [1, 0, -3], "transition_levels": [{"charges": "+1/0", "above_valence_band_eV": 2.62, "below_conduction_band_eV": 1.28, "kind": "electron localised at the defect"}, {"charges": "0/-3", "above_valence_band_eV": null, "below_conduction_band_eV": null}], "formation_energy_with_fermi_level_at_valence_band_top_eV": {"+1": 0.28, "0": 2.9, "-1": 6.62, "-2": 9.94, "-3": 13.26}, "formation_energy_with_fermi_level_in_mid_gap_eV": 2.23, "growth_for_these_energies": {"favours_the_defect": "most", "chemical_potentials_from_elements_at_0_K_eV": {"Zr": -9.01, "Sm": -7.31}, "in_equilibrium_with": ["elemental Pt", "solid Sm₂O₃ from the Materials Project", "solid BaZrO₃ from the Materials Project", "solid Sm₂Pt₂O₇ from the Materials Project"]}, "unpaired_electrons_outside_4f_shells": {"+1": 0, "0": 1, "-3": 0}, "capture_of_a_carrier": {"charge_before": 0, "captures": "hole", "zero_phonon_line_eV": 2.62, "relaxation_energy_eV": 1.18, "mean_phonon_energy_meV": 66, "huang_rhys_factor": 18.0, "classical_barrier_to_nonradiative_capture_eV": 0.44, "emission_peak_if_radiative_eV": 1.44, "emission_width_at_300_K_eV": 0.71}}, "structure": {"cell": {"a": 6.683, "c": 5.915}, "sites": [["Ba", "2a", 0, 0, 0], ["Sm", "4h", 0.1734, 0.6734, 0.5], ["Pt", "2d", 0, 0.5, 0], ["O", "2b", 0, 0, 0.5], ["O", "8k", 0.3603, 0.8603, 0.256]], "relaxed_in": "r²SCAN", "starting_structure": "a measured one from the Crystallography Open Database"}, "ground_state": {"method": "r²SCAN", "program": "our DFT code", "energy_above_hull_meV_per_atom": 0, "magnetic_order_without_4f_moments": "none"}, "notes_on_the_results": {"notes": ["Aligned by the mean electrostatic potential, HSE06's valence-band top lies 0.82 eV below r²SCAN's, and its conduction-band bottom 0.17 eV above r²SCAN's, whose gap is 2.91 eV with the supercell's settings. These values leave out spin–orbit coupling, which narrows the ground state's gap by 0.14 eV. The 4f electrons of Sm are held in the core, so any band edge, level or trapping that they would bring is left out. Unless it is said below, a deep level stays put while those edges move, so its depth changes by that edge's shift.", "At the level (+1/0) the electron is localised on a single Pt (one with 4 O neighbours). Its energy is taken from the orbital that it fills, in the distorted cell with that orbital empty, since r²SCAN would spread it out, and moves with the conduction-band bottom from r²SCAN to HSE06. The level (0/−3) isn't settled, since if the localised electron comes out too deep, it comes out too near the conduction band. The crossing (+1/−3) doesn't depend on that, and lies 3.24 eV above the valence-band top.", "At a charge of +1, it has 8 O at 2.13 to 2.39 Å, where Sm had 8 O at 2.28 to 2.55 Å. At a charge of −3, it has 7 O at 1.98 to 2.45 Å, where Sm had 8 O at 2.28 to 2.55 Å (of which 1 O is now 3.32 Å away), and lies 0.4 Å off the site, and 2 O atoms have moved 0.6 to 0.7 Å towards the defect's site. At a charge of 0 the defect has the localised electron. 55% of its orbital is on one Pt, with 22% in all on two O nearby. The Pt's 4 bonds to O, of 2.01 to 2.06 Å, lengthen by between 0.05 and 0.21 Å.", "At a charge of −1 it or the atoms near it can rearrange, but the best such structure that was found misses being stable by 0.27 eV where it comes nearest: it has 8 O at 1.93 to 2.60 Å, where Sm had 8 O at 2.28 to 2.55 Å.", "At a charge of 0 the defect can capture a hole from the valence-band top, which frees 2.62 eV. The atoms then move, by 2.5 amu^½ Å in mass-weighted distance, and give 1.18 eV to phonons, so the emission peaks at 1.44 eV. Of that relaxation, 0.29 eV is the correction for the cell's size, mostly for the ions' polarisation beyond it. The motion and its forces are only those within the cell. By the forces that set off that motion, the phonons' mean energy is 66 meV, and so the Huang–Rhys factor is 18. That makes the band 0.65 eV wide at half its height in the cold, and 0.71 eV at 300 K. The two states' parabolas cross 0.44 eV up, which is the classical barrier to capture without light. Any error in HSE06's gap passes into these energies. Stiff modes rule the phonons' mean energy, so the Huang–Rhys factor is a lower bound. The hole is taken from its band's edge, though by this method it first traps itself in this crystal, by 0.41 eV, which would lower the zero-phonon line by as much. In our tests in GaN, this method's emission peaks were 0.15 to 0.9 eV too low.", "By this method an electron also traps itself in the perfect crystal, by 0.79 eV, so no more than the rest of its depth binds it to the defect.", "These numbers aren't settled, and are only for information. Counted from the valence-band top, the runs put the level (0/−3) at 3.45 eV.", "The remaining notes are on the crystal's structure and ground state.", "The ground state's band edges weren't searched for again with spin–orbit coupling, so its gap with that may be too wide."], "on_the_method": {"known_error": "Twenty donors' levels were 0.15 eV from measured ones on average, but the seven deeper than 0.1 eV were 0.4 off and the worst 1.4; formation energies were 0.5 eV off for Schottky and Frenkel pairs, nearly all in halides, and a like calculation of neutral oxygen vacancies was 0.8 eV off."}}, "run_times": {"this_property": ["Our DFT code, r²SCAN single point (18 atoms, 36 k-points): 8 s on 4 vCPUs (AMD EPYC).", "Our DFT code, HSE06 single point with band energies (18 atoms, 36 k-points, bands at 3 k-points): 2.1 min on 16 vCPUs (AMD EPYC).", "Our DFT code, r²SCAN single point with band energies (18 atoms, 5×5×5 k-mesh, bands at 4 k-points): 15 s on 4 vCPUs (AMD EPYC).", "Our DFT code, r²SCAN DFPT Γ-point phonons, permittivity and Born charges with their ground state (18 atoms, 36 k-points, 128-point k-mesh for the field's response in a reduced basis): 4.1 min on 16 vCPUs (AMD EPYC).", "pydefect, finite-size charge corrections, 26 runs: 2 to 5 s each on 4 vCPUs, summing to 66 s.", "Its runs, timed or not, include those on the perfect crystal, and any on an element, but not those behind its hull of competing phases."]}}